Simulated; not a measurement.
{"formula": "RbCuPuCl5", "space_group": "C2/c", "property": "electric field gradients and quadrupole couplings", "method": {"name": "r²SCAN+U (U = 1 eV on Pu)", "program": "dft", "known_error": "In our tests on 74 crystals, none a known magnet or with a U, 83 quadrupole couplings lay typically 10% from the measured ones, but small ones can be far off, and in four salts with nearly degenerate d orbitals Fe's Mössbauer splittings were mostly 1.6 to 3 times too large."}, "notes": ["The gradients are for atoms at rest. Vzz is the tensor's principal value of largest size. A coupling is the size of eQVzz/h, for the isotope's tabulated quadrupole moment Q (Stone, IAEA, INDC(NDS)-0833, 2021). A site's number counts its element's sites in the structure's order.", "Spin–orbit coupling is left out, which can move the gradients at and beside Pu. In our tests it moved some heavy elements' by next to nothing, and Bi's in Bi₂Se₃ by over half.", "The gradients are those of the magnetic state, whose order, uneven filling of the orbitals or slight distortion can give a site a gradient or an asymmetry that the structure's symmetry forbids. Where it makes a site's atoms differ, the largest is given. An NQR line leaves out the hyperfine field of that order, which would split it.", "The remaining notes are on the crystal's structure and ground state.", "r²SCAN binds monovalent Cu in halides too weakly against divalent Cu and the metal, by 0.3 to 0.5 eV for each Cu atom in our tests against measurement. So it makes the real CuCl, CuBr and CuI unstable, and halides with less Cu too stable.", "r²SCAN+U can choose the wrong magnetic order, or give one to a crystal that really has none."], "caution": "The crystal's structure or ground state is in some doubt; see the notes after the results.", "values": {"sites": {"Rb": {"Vzz_1e21_V_per_m2": 4.91, "asymmetry": 0.11, "isotope": "87Rb", "quadrupole_coupling_size_MHz": 15.9, "highest_NQR_line_MHz": 7.95}, "Cu": {"Vzz_1e21_V_per_m2": -0.85, "asymmetry": 0.45, "Vzz_axis": "along c", "isotope": "63Cu", "quadrupole_coupling_size_MHz": 4.5, "highest_NQR_line_MHz": 2.32}, "Pu": {"Vzz_1e21_V_per_m2": null}, "Cl1": {"Vzz_1e21_V_per_m2": 4.28, "asymmetry": 0.57, "isotope": "35Cl", "quadrupole_coupling_size_MHz": 8.46, "highest_NQR_line_MHz": 4.45}, "Cl2": {"Vzz_1e21_V_per_m2": 6.88, "asymmetry": 0.4, "isotope": "35Cl", "quadrupole_coupling_size_MHz": 13.6, "highest_NQR_line_MHz": 6.97}, "Cl3": {"Vzz_1e21_V_per_m2": 7.67, "asymmetry": 0.2, "isotope": "35Cl", "quadrupole_coupling_size_MHz": 15.2, "highest_NQR_line_MHz": 7.63}}}, "structure": {"cell": {"a": 8.906, "b": 11.903, "c": 10.118, "beta": 112.54}, "sites": [["Rb", "4e", 0, 0.3571, 0.25], ["Cu", "4e", 0, 0.6935, 0.25], ["Pu", "4a", 0, 0, 0], ["Cl", "4e", 0, 0.0885, 0.25], ["Cl", "8f", 0.1119, 0.2058, 0.6155], ["Cl", "8f", 0.19, 0.4218, 0.9235]], "relaxed_in": "r²SCAN+U (U = 1 eV on Pu)", "starting_structure": "a calculated one from the Alexandria database"}, "ground_state": {"method": "r²SCAN+U", "program": "dft", "energy_above_hull_meV_per_atom": 53, "magnetic_order": "ferromagnetic", "kind_of_order_is_decided_in_this_method": false}, "notes_on_the_results": {"notes": ["In 10²¹ V/m², Vzz comes out as +12.2 (asymmetry 0.16) at Pu. That isn't given as a value, since the f shell may be partly filled, and this calculation can't be relied on for which of its orbitals are filled.", "By Löwdin's projections, Cu's d orbitals hold 9.87 electrons, and dxy + dx²−y² − (dxz + dyz)/2 − dz² is +0.02, with z along the axis of Vzz. These counts move charge from anions to cations, so they compare only between sites with like neighbours, and to about 0.03 electron. A positive imbalance makes Vzz more positive, but uneven p orbitals, which aren't counted, often outweigh it.", "The remaining notes are on the crystal's structure and ground state.", "The ground state's moments on plutonium are the spins alone, without the orbital moments that spin–orbit coupling brings. The real moments on plutonium, and their order, may be quite different, or they may vanish.", "The magnetic order is undecided, since the lowest states are too close to rank with confidence.", "The electrons with a U may settle in several states, and this is the lowest that a search found in this cell."]}, "run_times": {"this_property": ["r²SCAN+U single point with electric field gradients (16 atoms, 96 k-points, spin-polarised): 93 s on 16 vCPUs (Intel Xeon).", "r²SCAN+U single point (16 atoms, 96 k-points, spin-polarised): 90 s on 16 vCPUs (Intel Xeon).", "Together these used 49 vCPU-minutes."]}}